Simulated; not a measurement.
{"formula": "CaCo2Ge2", "space_group": "I4/mmm", "property": "vacancy", "of": {"defect": "Co vacancy", "charge": 0}, "method": {"name": "r²SCAN supercell, relaxed in a fixed cell", "program": "dft", "known_error": "In 25 pure metals the vacancy's energy was 0.3 eV from the measured one on average and up to 1.1 eV off; no alloy or metallic compound was checked, and of magnetic compounds only two oxides, whose O vacancies were 0.3 and 0.9 eV too high."}, "notes": ["It is in an antiferromagnetic supercell of 80 atoms that repeats every 11.2 Å.", "In the compound the chemical potential of Co is at most its element's, and wherever it is lower, the vacancy costs less by as much."], "caution": "The crystal's structure or ground state is in some doubt; see the notes after the results.", "structure": {"cell": {"a": 3.946, "c": 10.279}, "sites": [["Ca", "2a", 0, 0, 0], ["Co", "4d", 0, 0.5, 0.25], ["Ge", "4e", 0, 0, 0.368]], "relaxed_in": "r²SCAN", "starting_structure": "a calculated one from the Materials Project"}, "values": {"formation_energy_with_its_atom_put_in_its_element_eV": 0.79, "the_same_with_no_atom_moved_eV": 1.15, "element_as": "ferromagnetic fcc Co (space group Fm-3m, lower in r²SCAN than its usual form)", "change_of_net_moment_muB": 0.2}, "ground_state": {"method": "r²SCAN", "program": "dft", "energy_above_hull_meV_per_atom": 0, "magnetic_order": "antiferromagnetic", "kind_of_order_is_decided_in_this_method": false}, "notes_on_the_results": {"notes": ["Relaxing moves the nearest atoms: 4 Ge by 0.21 Å inwards.", "A learned potential (PET-OMat) gave DFT its first guess, and found no other low minimum by pushing the atoms around this vacancy.", "The remaining notes are on the crystal's structure and ground state.", "The magnetic order is undecided, since the lowest states are too close to rank with confidence. DFT often gives a metal weak moments that the real one lacks, so this one's may not be real."]}, "run_times": {"this_property": ["The learned potential PET-OMat, relaxations of a supercell with a vacancy (79 atoms, 1 defect position): 25 s on 16 vCPUs (AMD EPYC).", "r²SCAN relaxation in a fixed cell, 2 runs (16 k-points, spin-polarised, 4 steps): 86 s (79 atoms) and 1.8 min (80 atoms) on 16 vCPUs (AMD EPYC).", "r²SCAN single point, 3 runs (spin-polarised): from 27 s (10 atoms, 1,176 k-points) to 7.1 min (79 atoms, 147 k-points) on 16 vCPUs (AMD EPYC), summing to 8.6 min.", "r²SCAN single point (10 atoms, 128 k-points, spin-polarised): 12 s on 4 vCPUs (AMD EPYC).", "Together these used 3.3 vCPU-hours.", "Its runs, timed or not, include those on the perfect crystal, but not any shared ones behind its element's energy."]}}